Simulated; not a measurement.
{"formula": "La2Ni15Al2", "space_group": "R-3m", "property": "electric field gradients and quadrupole couplings", "method": {"name": "r²SCAN", "program": "our DFT code", "known_error": "In our tests on 74 crystals, none a known magnet or with a U, 83 quadrupole couplings lay typically 10% from the measured ones, but small ones can be far off, and in four salts with nearly degenerate d orbitals Fe's Mössbauer splittings were mostly 1.6 to 3 times too large."}, "notes": ["The gradients are for atoms at rest. Vzz is the tensor's principal value of largest size. A coupling is the size of eQVzz/h, for the isotope's tabulated quadrupole moment Q (Stone, IAEA, INDC(NDS)-0833, 2021). A site's number counts its element's sites in the structure's order.", "The gradients are those of the magnetic state, whose order, uneven filling of the orbitals or slight distortion can give a site a gradient or an asymmetry that the structure's symmetry forbids. Where it makes a site's atoms differ, the largest is given. An NQR line leaves out the hyperfine field of that order, which would split it."], "caution": "Some of these results are doubtful; see the notes after them.", "values": {"sites": {"La": {"Vzz_1e21_V_per_m2": 9.79, "asymmetry": 0.0, "isotope": "139La", "quadrupole_coupling_size_MHz": 48.7, "highest_NQR_line_MHz": 10.4}, "Ni1": {"Vzz_1e21_V_per_m2": 0.98, "asymmetry": 0.8, "isotope": "61Ni", "quadrupole_coupling_size_MHz": 3.82, "highest_NQR_line_MHz": 2.1}, "Ni2": {"Vzz_1e21_V_per_m2": 1.0, "asymmetry": 0.75, "isotope": "61Ni", "quadrupole_coupling_size_MHz": 3.93, "highest_NQR_line_MHz": 2.14}, "Ni3": {"Vzz_1e21_V_per_m2": -3.49, "asymmetry": 0.09, "isotope": "61Ni", "quadrupole_coupling_size_MHz": 13.7, "highest_NQR_line_MHz": 6.84}, "Al": {"Vzz_1e21_V_per_m2": 0.97, "asymmetry": 0.0, "Vzz_axis": "along c (towards a neighbouring Al)", "isotope": "27Al", "quadrupole_coupling_size_MHz": 3.45, "highest_NQR_line_MHz": 1.04}}}, "structure": {"cell": {"a": 8.351, "c": 12.322}, "sites": [["La", "6c", 0, 0, 0.3518], ["Ni", "9d", 0.5, 0, 0.5], ["Ni", "18f", 0.2875, 0, 0], ["Ni", "18h", 0.1626, 0.8374, 0.1768], ["Al", "6c", 0, 0, 0.1023]], "relaxed_in": "r²SCAN", "starting_structure": "a calculated one from the Alexandria database"}, "ground_state": {"method": "r²SCAN", "program": "our DFT code", "energy_above_hull_meV_per_atom": 79, "magnetic_order": "ferromagnetic"}, "notes_on_the_results": {"notes": ["By Löwdin's projections, Al's p orbital along the axis of Vzz holds 0.78 electrons, and the two across it 0.88 each on average. These counts move charge from anions to cations, so they compare only between sites with like neighbours, and to about 0.03 electron. In our tests an imbalance of under 0.2 electron followed the gradient poorly.", "The gradient at Ni1, Ni2 and Ni3 is less sure than the known error says. In our repeats of gradients over 0.3 × 10²¹ V/m² that passed our other checks, our DFT code's and VASP's sizes differed by over a quarter at 17 of 48 sites of Ni and 12 of 44 of Ir, against 4% of all others.", "At La, Ni1, Ni2 and Ni3, a coarser mesh of k-points may change the gradient by up to a quarter, or by 0.04 × 10²¹ V/m² where it is small.", "The remaining notes are on the crystal's structure and ground state.", "DFT often gives a metal weak moments that the real one lacks, so this one's may not be real."]}, "run_times": {"this_property": ["Our DFT code, r²SCAN single point with electric field gradients, 2 runs (19 atoms, spin-polarised): 73 s (400 k-points) and 97 s (864 k-points) on 16 vCPUs.", "Our DFT code, r²SCAN single point (19 atoms, 400 k-points, spin-polarised): 91 s on 16 vCPUs (Intel Xeon).", "Together these used 70 vCPU-minutes."]}}